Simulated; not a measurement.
{"step": "CH2C(O)CHC(CH2)O* → CH2C(O)CHC(CH)O* + H*", "face": "Ru(0001)", "about": "Part of a network of reactions for the thermal atomic layer deposition of Ru on itself. The slab was cut from the crystal at rev-vdW-DF2's lattice (a = 2.711, c = 4.276 Å), and is 6.4 Å thick, with its lowest 50% of atoms held. In rev-vdW-DF2's tests of this slab with Cl, CO and an adatom, a finer k-mesh than the energies' moved an energy of adsorption by up to 0.01 eV (0.5%), a wider cell (where the site was the same) by 0.01 eV (0.6%), and more held layers by 0.07 eV (3.3%), where the percentages are of those energies' mean size.", "method": "Plane-wave PAW DFT in our DFT code. rev-vdW-DF2 made the structures and vibrations, from starts that learned potentials proposed, and r²SCAN+rVV10, optB88-vdW and RPBE are single points on those structures. optB88-vdW is close kin to rev-vdW-DF2, so their agreement shows little, and RPBE has no dispersion, so it binds large fragments too weakly. A star marks what is adsorbed. Each fragment is alone in its cell on a clean face, where a film that grows is crowded and rough. Energies are electronic, with no zero-point energy unless they say so. The slab is Ru64, with its lowest 32 atoms held, in a cell of 1.02 nm² by 22.5 Å, with a dipole correction. Its k-mesh is 2×2 shifted for structures and 3×3 shifted for energies, which are extrapolated from a Gaussian smearing of 0.2 eV. Each energy had a search for lower electronic states. rev-vdW-DF2's also tested for a magnet, and the other methods have spin only where it found one. Wavenumbers are with the slab held still, so by the reduced mass the stretch of a bond to one of its atoms is too low, by up to about half where that atom is much the lighter. Reactants and products are each at their lowest found, and apart, from runs that aren't among those timed here. Atoms count as bonded within 1.22 times the sum of their covalent radii plus 0.1 Å, and hollows of different stacking aren't told apart.", "search": "The learned potential PET-MAD began 18 scans and 40 guesses with the bonds half made, and refined the lowest, which it also tried at 24 other places. Another learned potential climbed from 32 copies of the lowest tops. DFT tried 3 of the lowest paths, and a lower one may exist. Moves between sites and conformers are taken to be faster than the step. One calculator jumped between all these structures, which is the likely cause of any warning on its trajectory's energy.", "known_errors": ["Against 15 barriers of small molecules on Ru, Rh, Ir and NiAl, derived from measurements (three are those of functionals that match molecular beams, one of them RPBE), the mean absolute error was 0.41 eV (46% of the mean size) in rev-vdW-DF2, 0.50 (55%) in r²SCAN+rVV10, 0.35 (39%) in optB88-vdW and 0.16 (18%) in RPBE. On average rev-vdW-DF2 put the 7 from the gas 0.56 eV (77%) too low, the 5 splittings on the surface 0.29 eV (31%) too low and the 3 recombinations 0.28 eV (22%) too high. In rev-vdW-DF2, 29 differences between them of over 0.2 eV (0.87 on average) were 58% off, and 86% had the right sign. So rev-vdW-DF2 missed our pass mark (0.2 eV and 25%, with differences under 50% off and 85% right in sign). RPBE met it. Trends between faces are barely tested. No measured case had a halogen, a precursor or a large ligand, or was on Mo or a silicide.", "A random 162 steps were searched again on PET-MAD alone, about three times as hard and from another seed. In rev-vdW-DF2 its top was over 0.1 eV lower (about 14% of a typical barrier) in 24, and that much higher in 11. Only 10 of the lower ones were converged saddles that lead to the products, and those were at most 0.5 eV lower.", "As a test of the program alone, VASP made r²SCAN+rVV10 single points on the same structures for 1099 steps of smaller fragments without spin. Its barriers differed from our DFT code's by a mean 0.004 eV (0.6% of their mean size), and by at most 0.03."], "outcome": "The top is a saddle that was converged on DFT's forces, with a negative curvature along its mode. DFT relaxations from its two sides gave the structures before and after it. Those could stop at 0.05 eV/Å, so either may be a shelf and no true minimum.", "top_above_the_reactants_eV": {"rev-vdW-DF2": 0.96, "r²SCAN+rVV10": 0.98, "optB88-vdW": 1.09, "RPBE": 1.13, "range": "0.17 eV, 16% of their mean size (0.13 eV without RPBE)"}, "reaction_energy_eV": {"rev-vdW-DF2": 0.43, "r²SCAN+rVV10": 0.42, "optB88-vdW": 0.56, "RPBE": 0.59, "range": "0.17 eV, 34% of their mean size (0.14 eV without RPBE)", "signs": "agree"}, "rates": {"about": "By transition-state theory, at kT/h over the highest in free energy of the top and the two sides, with no tunnelling, diffusion or count of equivalent paths. Where two fragments meet, a constant is per site, and is to be multiplied by both coverages. The adsorbate's atoms vibrate harmonically on a rigid slab, with imaginary modes and those under 50 cm⁻¹ raised to that, which understates the entropy of what is loosely bound.", "°C": [200, 300, 400], "forward": {"rev-vdW-DF2_zero_point_change_to_the_top_eV": -0.19, "rev-vdW-DF2_prefactor_over_the_top_at_300_°C_per_s": "9.6e+12", "log10_rate_constant_per_s": {"rev-vdW-DF2": [4.6, 6.2, 7.2], "r²SCAN+rVV10": [4.4, 6.0, 7.1], "optB88-vdW": [3.3, 5.0, 6.3], "RPBE": [2.9, 4.7, 6.0], "range": [1.7, 1.5, 1.2], "range_without_RPBE": [1.3, 1.2, 0.9]}}, "backward": {"rev-vdW-DF2_zero_point_change_to_the_top_eV": -0.01, "rev-vdW-DF2_prefactor_over_the_top_at_300_°C_per_s": "1.1e+13", "log10_rate_constant_per_s": {"rev-vdW-DF2": [7.3, 8.4, 9.1], "r²SCAN+rVV10": [7.0, 8.1, 8.9], "optB88-vdW": [7.4, 8.4, 9.2], "RPBE": [7.4, 8.4, 9.1], "range": [0.4, 0.3, 0.3], "range_without_RPBE": [0.4, 0.3, 0.3]}}}, "in_rev-vdW-DF2": {"apart": {"CH2C(O)CHC(CH2)O*": "C to 1 Ru (×3); O to 1 Ru (×2)", "CH2C(O)CHC(CH)O*": "C to 2 Ru; C to 1 Ru (×4); O to 1 Ru (×2)", "H*": "H to 3 Ru"}, "along_the_path": {"before": {"eV_against_the_top_on_the_structures_mesh": -0.47, "parting_C1–H2_Å": 1.13, "bonded": "C to 2 Ru; C to 1 Ru (×4); O to 1 Ru; O to 2 Ru"}, "top": {"eV_against_the_top_on_the_structures_mesh": 0.0, "parting_C1–H2_Å": 1.65, "bonded": "C to 2 Ru; H to 1 Ru; C to 1 Ru (×4); O to 1 Ru (×2)"}, "after": {"eV_against_the_top_on_the_structures_mesh": -0.51, "parting_C1–H2_Å": 2.69, "bonded": "C to 2 Ru; H to 3 Ru; C to 1 Ru (×4); O to 1 Ru; O to 2 Ru"}}, "at_the_top": {"bonds_to_the_slab_Å": {"C1–Ru(s)": [2.06, 2.17], "H2–Ru(s)": [1.67], "C4–Ru(s)": [2.21], "O5–Ru(s)": [2.05], "C6–Ru(s)": [2.23], "C8–Ru(s)": [2.25], "C9–Ru(s)": [2.25], "O12–Ru(s)": [2.15]}, "own_bonds_Å": {"C1–C4": 1.48, "C4–O5": 1.32, "C4–C6": 1.45, "C6–C8": 1.48, "C8–C9": 1.42, "C8–O12": 1.36}, "bader_charge_e": -1.3, "bader_charges_e": {"C1": -0.31, "C4": 0.63, "O5": -1.05, "C6": -0.11, "C8": 0.49, "C9": -0.16, "O12": -1.01}, "work_function_eV": {"clean": 5.3, "with_it": 4.79}, "d_band_centre_of_the_bonded_atoms_when_clean_eV": -1.46, "largest_move_of_a_slab_atom_Å": 0.18, "wavenumbers_cm-1": "831i 116 155 178 266 310 321 337 362 378 417 433 500 576 596 609 639 742 758 811 845 893 904 955 1049 1115 1185 1274 1304 1352 1396 1798 2934 2968 3046 3100", "structure_Å": "C1 0.00 0.00 1.71; H2 0.49 -1.58 1.73; H3 0.74 0.47 2.38; C4 -1.42 0.10 2.08; O5 -2.22 -0.95 2.04; C6 -1.90 1.46 2.20; H7 -1.25 2.21 2.69; C8 -3.31 1.86 2.04; C9 -4.43 0.99 2.15; H10 -4.27 0.00 2.58; H11 -5.39 1.47 2.37; O12 -3.51 3.20 1.85; Ru(s) 0.38 -1.23 0.10; Ru(s) -1.02 1.15 0.17; Ru(s) -2.41 -1.25 0.02; Ru(s) -3.83 1.09 -0.01; Ru(s) -2.43 3.50 0.01"}}, "run_times": ["a search for a fragment's poses with the learned potential PET-MAD (76 atoms): 197 s on 16 vCPUs (AMD EPYC).", "a search for a step's saddles with the learned potential PET-MAD (76 atoms): 969 s on 16 vCPUs (AMD EPYC).", "rev-vdW-DF2 search for a saddle and its ends in our DFT code, with the learned potential PET-MAD choosing the steps, 2 runs (76 atoms): 282 to 404 s each on 16 vCPUs (AMD EPYC).", "rev-vdW-DF2 relaxation of a slab in our DFT code (64 atoms): 29 s on 16 vCPUs (AMD EPYC).", "rev-vdW-DF2 single point on a slab in our DFT code, with a search for lower electronic states, 3 runs (64 to 76 atoms): 16 to 310 s each on 16 vCPUs (AMD EPYC).", "r²SCAN+rVV10 single point on a slab in our DFT code, with a search for lower electronic states, 2 runs (64 to 76 atoms): 130 to 161 s each on 16 vCPUs (AMD EPYC).", "optB88-vdW single point on a slab in our DFT code, with a search for lower electronic states, 2 runs (64 to 76 atoms): 32 to 42 s each on 16 vCPUs (AMD EPYC).", "RPBE single point on a slab in our DFT code, with a search for lower electronic states, 2 runs (64 to 76 atoms): 24 to 55 s each on 16 vCPUs (AMD EPYC, Intel Xeon).", "searches for saddles and their ends with a learned potential, and not DFT (76 atoms): 15 s on one shared H100.", "rev-vdW-DF2 force constants of an adsorbate by finite differences in our DFT code, 2 runs (76 atoms): 433 to 495 s each on 16 vCPUs (AMD EPYC)."]}